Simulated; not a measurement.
{"formula": "VPN3", "space_group": "Amm2", "property": "band gap", "method": {"name": "HSE06, without phonons or spin–orbit coupling", "program": "dft", "known_error": "In our tests on 44 magnetic insulators of 3d metals, HSE06 missed the measured gap, mostly an edge of absorption, by 0.7 eV on average, and was usually too wide."}, "notes": ["The least direct gap is taken within one spin.", "HSE06's band edges were sought on its k-mesh, at points where the ground state's bands lie at or near their edges, and where its own levels pointed to a narrower gap. So a place that symmetry doesn't fix is usually taken from those bands, and is only rough.", "HSE06 can open a false gap in a magnetic chalcogenide, pnictide or intermetallic compound of V, Cr, Fe, Co or Ni that is really a metal, or make a real gap far too wide: in one of our tests three times the measured one.", "Coordinates of k are in the reciprocal axes of the conventional cell.", "The remaining notes are on the crystal's structure and ground state.", "r²SCAN can give a metal moments that are too large, or that the real one lacks, and can choose the wrong order."], "caution": "Some of these results are doubtful; see the notes after them.", "values": {"band_gap_eV": 0.76, "gap_type": "indirect", "valence_top_at": "near k = (0.5, 0.36, 0)", "conduction_bottom_at": "near k = (0.2, 0, 0.8)", "least_direct_gap_eV": 1.12, "least_direct_gap_at": "zone-boundary point k = (0.5, 0.5, 0.5)", "sizes_of_the_largest_moments_within_atomic_spheres_μB": {"V": 0.86}}, "structure": {"cell": {"a": 2.736, "b": 5.222, "c": 8.59}, "sites": [["V", "2a", 0, 0, 0], ["P", "2b", 0.5, 0, 0.3383], ["N", "2a", 0, 0, 0.2262], ["N", "4e", 0.5, 0.2411, 0.9395]], "relaxed_in": "r²SCAN", "starting_structure": "a calculated one from the Alexandria database"}, "ground_state": {"method": "r²SCAN", "program": "dft", "energy_above_hull_meV_per_atom": 61, "band_gap_eV": 0.0, "magnetic_order": "ferromagnetic", "kind_of_order_is_decided_in_this_method": false}, "notes_on_the_results": {"notes": ["Both edges belong to the majority spin.", "HSE06's state is the lower of two that were found with the d or f orbitals filled differently, by 3 meV per atom.", "The structure was relaxed as a metal's, since r²SCAN leaves it no gap.", "The remaining notes are on the crystal's structure and ground state.", "The magnetic order is undecided, since the lowest states are too close to rank with confidence.", "The ground state's bands, in r²SCAN, touch or overlap only slightly, and that functional can close a real gap."]}, "run_times": {"this_property": ["HSE06 single point with band energies, 3 runs (5 atoms, 250 k-points, spin-polarised): from 22 s (bands at 10 k-points) to 34 s (bands at 7 k-points) on 16 vCPUs (AMD EPYC), summing to 84 s.", "PBEsol+U single point, 2 runs (5 atoms, 54 k-points, spin-polarised): 4 s each on 4 vCPUs (AMD EPYC).", "PBEsol+U search for the lowest filling of the orbitals (5 atoms, 54 k-points, spin-polarised, light settings): 15 s on 4 vCPUs (AMD EPYC).", "PBEsol+U single point, 6 runs (5 atoms, 54 k-points, spin-polarised): 6 s each on 4 vCPUs (AMD EPYC), summing to 36 s.", "Together these used 26 vCPU-minutes."]}}